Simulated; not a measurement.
{"material": "amorphous Zn₇₃Mg₂₇ oxide", "family": "amorphous oxide semiconductors", "design": {"base": "Zn", "second": "Mg", "second_percent": 27, "third": null, "third_percent": 0, "fourth": null, "fourth_percent": 0}, "nominal_atomic_percent": {"Mg": 13.5, "O": 50.0, "Zn": 36.5}, "method": "One cell of this glass, which learned potentials quenched from the melt and DFT then relaxed. One cell's values scatter about the glass's. Springs kept the hot anions from pairing. So fast a quench leaves more disorder than a real glass has, and the composition may really crystallise or unmix. VASP then calculated the cells in r²SCAN+rVV10 at one k-point, without spin. A cell counts as relaxed if no force is over 0.15 eV/Å. A learned potential proposes how the ions follow a strain or a field, and directions in which it slides are pinned. That can leave one cell's modulus a fifth too high. The moduli are Voigt's averages, an upper bound. Neighbours are counted within 1.32 times the cation's usual distance to its three nearest anions, and their means are over the cations. The mean bond length averages each kind of bond's median. The formation energy is from the elements' crystals and molecules, whose runs had their own cutoff and k-meshes, with no correction. The electrons' responses are plain r²SCAN's. ε∞ is from our DFT code, by perturbation theory on a 3×3×3 mesh, with the cells as VASP had relaxed them. The ions' part of κ is VASP's, with Born charges from a finite field at one k-point. The spectrum is VASP's, of independent electrons on a 3×3×3 mesh, with the empty bands raised by HSE06's shift. Tauc's line is fitted where α is 30,000 to 200,000 per cm, and no gap is given where it ends well below the cells' lowest transitions. The index is at 633 nm, from our DFT code's ε∞, with that spectrum's dispersion.", "check_against_measurements": {"summary": "Against measurements on dense films and bulk glasses of oxides and oxynitrides, this method's mean error, and its root-mean-square error in a change, were: density 1% low and 5% (45 cases); Young's modulus 18% low and 21% (29 cases); index 1% high and 3% (34 cases); dielectric constant κ 3% low and 37% (76 cases); Tauc gap 13% low and 23% (31 cases, and 1 with no value). Over amorphous materials of all sorts, they were 1% high and 2% for 50 bond lengths, and 1% high and 13% for 53 coordination numbers. No formation energy or thermal conductivity was compared. Those cases had ε∞ from VASP's finite field at one k-point, so the index and κ with our DFT code's ε∞ haven't been compared with measurements.", "properties": {"density": {"bar": "met", "least_change_taken_as_resolved": "12%"}, "Young's modulus": {"bar": "missed, with an error in a change of 21% (23% among films), against a bar of 11% and 64% for predicting no change", "least_change_taken_as_resolved": "26%"}, "refractive index": {"bar": "missed, with an error in a change of 4.1% among films, against a bar of 3.5% and 19% for predicting no change", "least_change_taken_as_resolved": "7%"}, "dielectric constant κ": {"bar": "missed, with an error in a change of 37% (45% among films), against a bar of 15% and 90% for predicting no change", "least_change_taken_as_resolved": "57%"}, "mean bond length": {"bar": "missed, with an error in a change of 2.7% among films, against a bar of 2% and 22% for predicting no change", "least_change_taken_as_resolved": "4%"}, "mean coordination number": {"bar": "missed, with an error in a change of 13% (15% among films), against a bar of 10% and 69% for predicting no change", "least_change_taken_as_resolved": "17%"}}}, "atoms_in_the_cell": {"Mg": 14, "O": 51, "Zn": 37}, "density_g_per_cm3": 4.841, "youngs_modulus_gpa": 100.429, "mean_coordination": 4.176, "mean_bond_length_angstrom": 1.984, "formation_energy_ev_per_atom": -1.878, "static_dielectric_constant": 11.583, "refractive_index": 2.006, "bulk_modulus_gpa": 105.543, "shear_modulus_gpa": 37.434, "electronic_dielectric_constant": 3.829, "hse06_gap_between_levels_at_gamma_ev": 2.869, "failures": [], "structure_from_the_learned_potential": {"cubic_cell_side_angstrom": 10.737, "positions_angstrom": {"Mg": [[6.743, 6.898, 5.266], [6.154, 9.784, 3.458], [1.323, 1.01, 1.979], [6.699, 1.694, 4.947], [7.658, 4.995, 0.665], [5.041, 6.729, 2.566], [4.62, 9.768, 5.706], [8.657, 4.947, 5.861], [9.467, 2.707, 1.149], [4.079, 2.168, 5.893], [7.669, 6.234, 8.509], [8.161, 2.986, 9.357], [2.365, 6.3, 9.363], [4.222, 9.019, 1.029]], "O": [[1.511, 6.965, 7.697], [8.118, 9.478, 0.293], [6.301, 7.482, 9.222], [9.424, 4.123, 10.453], [0.33, 7.108, 3.642], [10.13, 5.262, 7.107], [8.904, 9.098, 3.109], [7.272, 2.476, 7.696], [3.072, 7.882, 10.444], [9.22, 7.286, 9.123], [9.141, 8.348, 6.421], [2.769, 10.588, 1.094], [5.182, 10.187, 10.487], [8.008, 3.307, 4.969], [6.943, 4.671, 9.466], [9.913, 1.129, 2.338], [8.732, 6.551, 1.322], [4.422, 3.874, 6.887], [8.303, 0.502, 5.56], [0.162, 8.936, 0.788], [0.743, 2.267, 0.468], [5.864, 8.424, 2.101], [6.314, 8.808, 5.233], [7.933, 1.698, 0.092], [7.1, 5.684, 6.767], [1.63, 4.027, 8.16], [10.055, 2.327, 8.29], [7.815, 3.644, 2.138], [4.791, 2.306, 1.292], [3.916, 9.507, 7.604], [5.69, 5.503, 1.188], [2.251, 2.122, 3.373], [4.376, 10.578, 3.781], [3.772, 4.984, 9.839], [5.387, 0.806, 6.167], [6.974, 0.795, 3.138], [1.327, 10.57, 9.026], [8.426, 6.17, 4.341], [3.227, 7.691, 2.555], [2.345, 5.14, 4.948], [2.354, 1.377, 6.409], [10.614, 4.075, 2.652], [0.922, 5.971, 10.68], [1.126, 10.309, 3.519], [4.137, 1.679, 8.914], [7.004, 10.133, 8.301], [5.105, 2.957, 4.309], [5.547, 5.787, 4.175], [2.6, 4.792, 1.823], [10.628, 2.309, 5.396], [3.026, 8.432, 5.214]], "Zn": [[10.129, 7.192, 0.104], [7.704, 8.128, 1.697], [2.289, 6.684, 1.218], [2.579, 8.31, 7.037], [10.286, 7.293, 7.497], [0.945, 4.183, 0.758], [9.582, 2.953, 3.874], [0.926, 2.567, 7.035], [1.786, 9.421, 10.499], [1.337, 5.26, 6.598], [8.82, 0.24, 3.736], [6.748, 4.289, 3.649], [2.881, 0.384, 8.033], [5.921, 1.087, 7.972], [4.245, 4.157, 0.977], [5.22, 9.018, 8.899], [3.981, 1.001, 0.034], [0.443, 1.389, 9.563], [8.949, 1.914, 6.662], [10.495, 4.391, 8.888], [4.164, 1.664, 3.077], [2.197, 6.984, 4.224], [0.205, 8.807, 2.733], [7.654, 9.651, 6.441], [6.229, 4.125, 7.532], [8.008, 8.751, 9.244], [6.728, 2.059, 1.697], [3.52, 3.525, 8.605], [4.298, 4.715, 5.12], [9.4, 7.876, 4.623], [1.775, 3.983, 3.422], [2.86, 9.496, 3.48], [9.685, 5.793, 2.861], [6.922, 0.16, 10.427], [5.41, 5.988, 10.028], [9.503, 10.368, 1.17], [1.284, 1.041, 4.77]]}}, "structure_relaxed_by_dft": {"cubic_cell_side_angstrom": 10.704, "positions_angstrom": {"Mg": [[6.711, 6.877, 5.249], [6.148, 9.75, 3.447], [1.321, 1.008, 1.987], [6.68, 1.692, 4.937], [7.641, 4.972, 0.664], [5.023, 6.714, 2.554], [4.602, 9.737, 5.681], [8.617, 4.928, 5.836], [9.461, 2.712, 1.156], [4.051, 2.17, 5.859], [7.641, 6.21, 8.478], [8.153, 2.959, 9.326], [2.372, 6.299, 9.331], [4.213, 9.001, 1.026]], "O": [[1.507, 6.937, 7.673], [8.094, 9.451, 0.289], [6.282, 7.456, 9.184], [9.406, 4.111, 10.43], [0.325, 7.078, 3.622], [10.088, 5.235, 7.075], [8.88, 9.068, 3.091], [7.244, 2.462, 7.677], [3.094, 7.869, 10.391], [9.188, 7.251, 9.087], [9.126, 8.333, 6.403], [2.755, 10.551, 1.107], [5.158, 10.166, 10.454], [7.978, 3.292, 4.956], [6.935, 4.647, 9.442], [9.892, 1.14, 2.344], [8.702, 6.524, 1.312], [4.391, 3.862, 6.867], [8.269, 0.5, 5.54], [0.156, 8.922, 0.766], [0.761, 2.256, 0.473], [5.841, 8.405, 2.089], [6.297, 8.78, 5.215], [7.946, 1.679, 0.102], [7.063, 5.665, 6.743], [1.609, 4.01, 8.144], [9.997, 2.315, 8.276], [7.81, 3.636, 2.137], [4.794, 2.298, 1.276], [3.904, 9.478, 7.571], [5.687, 5.485, 1.199], [2.26, 2.1, 3.379], [4.372, 10.54, 3.764], [3.756, 4.975, 9.816], [5.355, 0.809, 6.143], [6.958, 0.792, 3.134], [1.315, 10.528, 8.983], [8.385, 6.147, 4.321], [3.22, 7.673, 2.532], [2.327, 5.118, 4.936], [2.343, 1.374, 6.391], [10.583, 4.05, 2.634], [0.93, 5.964, 10.639], [1.108, 10.267, 3.503], [4.121, 1.682, 8.897], [6.981, 10.106, 8.281], [5.096, 2.957, 4.293], [5.515, 5.783, 4.159], [2.599, 4.783, 1.828], [10.591, 2.296, 5.377], [3.019, 8.406, 5.19]], "Zn": [[10.095, 7.168, 0.1], [7.678, 8.098, 1.685], [2.284, 6.666, 1.208], [2.551, 8.298, 7.005], [10.265, 7.274, 7.474], [0.961, 4.174, 0.747], [9.537, 2.921, 3.848], [0.907, 2.554, 7.018], [1.789, 9.389, 10.459], [1.327, 5.232, 6.572], [8.807, 0.232, 3.731], [6.716, 4.277, 3.638], [2.877, 0.386, 8.011], [5.887, 1.083, 7.953], [4.241, 4.142, 0.986], [5.186, 8.982, 8.881], [3.95, 1.005, 0.04], [0.43, 1.38, 9.535], [8.918, 1.904, 6.642], [10.46, 4.395, 8.865], [4.169, 1.657, 3.061], [2.193, 6.953, 4.198], [0.201, 8.77, 2.703], [7.63, 9.621, 6.434], [6.194, 4.104, 7.527], [7.982, 8.722, 9.215], [6.723, 2.054, 1.696], [3.493, 3.515, 8.59], [4.279, 4.711, 5.107], [9.362, 7.852, 4.607], [1.763, 3.953, 3.416], [2.849, 9.471, 3.453], [9.649, 5.76, 2.849], [6.895, 0.166, 10.398], [5.4, 5.971, 10.008], [9.47, 10.369, 1.147], [1.269, 1.012, 4.765]]}}, "run_times": ["r²SCAN response to a field in our DFT code, 4 runs (98 to 102 atoms): 24 to 28 s each on one H100."]}